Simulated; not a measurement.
{"formula": "Ba2Au3ZnGe4", "space_group": "P-4m2", "property": "relaxed structure and formation energy", "method": {"name": "r²SCAN", "program": "our DFT code", "known_error": "On alloys and other crystals with few anions or none in our tests, it missed measured formation enthalpies by 0.05 eV per atom and volumes by 1.5% on average. Its competing phases and elements may have used any of our builds. Put on one zero, their energies agreed within 0.13 meV per atom in nine of ten, but about one magnetic run in fifty ended in another state."}, "notes": ["A learned potential took the relaxation's first steps, and DFT finished it. No distortion of lower symmetry was looked for, except any that an order of spins or orbitals brings, so the crystal may be unstable against one.", "The values with spin–orbit coupling rest on a further run, with no atom moved. All the others leave it out. In our tests on six compounds, our DFT code and VASP differed by 0.01 eV per atom on average in the coupling's effect on the formation energy.", "The hull is built from a list of measured and predicted phases of these elements, in the same method. Most of those were relaxed by a learned potential and then loosely by DFT, which in a few left the potential's cell as it was.", "In our tests the cohesive energies of 22 transition metals missed by 0.4 eV per atom on average, and a compound carries its elements' errors in proportion.", "The states at the Fermi level are averaged over about 0.1 eV.", "A label such as Au1 counts that element's sites, in the structure's order.", "The formation energy is relative to bcc Ba, fcc Au, hcp Zn and diamond Ge.", "Our list of phases has no other structure of this formula, so none was compared."], "structure": {"cell": {"a": 4.569, "c": 10.776}, "sites": [["Ba", "2g", 0, 0.5, 0.2491], ["Au", "1a", 0, 0, 0], ["Au", "2g", 0, 0.5, 0.6251], ["Zn", "1b", 0.5, 0.5, 0], ["Ge", "1c", 0.5, 0.5, 0.5], ["Ge", "1d", 0, 0, 0.5], ["Ge", "2g", 0, 0.5, 0.8715]], "relaxed_in": "r²SCAN", "before_relaxation": {"source": "a calculated one from the Alexandria database", "space_group": "P-4m2", "cell": {"a": 4.623, "c": 10.869}, "sites": [["Ba", "2g", 0, 0.5, 0.2477], ["Au", "1a", 0, 0, 0], ["Au", "2g", 0, 0.5, 0.6267], ["Zn", "1b", 0.5, 0.5, 0], ["Ge", "1c", 0.5, 0.5, 0.5], ["Ge", "1d", 0, 0, 0.5], ["Ge", "2g", 0, 0.5, 0.8714]]}}, "values": {"formation_energy_eV_per_atom": -0.514, "energy_above_hull_meV_per_atom": 20, "cohesive_energy_eV_per_atom": 3.65, "band_gap_eV": 0.0, "states_at_fermi_level_per_eV_per_atom": 0.38, "unenhanced_sommerfeld_coefficient_mJ_per_K2_per_mol_of_atoms": 0.89, "density_g_per_cm3": 9.02, "volume_Å3_per_atom": 22.5, "magnetic_order": "none", "formation_energy_with_spin_orbit_eV_per_atom": -0.528, "band_gap_with_spin_orbit_eV": 0.0, "states_at_fermi_level_with_spin_orbit_per_eV_per_atom": 0.38, "dimensions_of_bonding": 3, "is_polar": false, "nearest_neighbours_Å": {"Au–Ge": 2.65, "Zn–Ge": 2.67, "Ba–Ge": 3.48}, "neighbours": {"Ba": "8 Ge (4 at 3.48 and 4 at 3.54 Å), 6 Au (4 at 3.50 and 2 at 3.52 Å) and 2 Zn at 3.52 Å [1 more Ge at 4.07 Å]", "Au1": "4 Ge at 2.67 Å, 4 Zn at 3.23 Å and 4 Ba at 3.52 Å", "Au2": "5 Ge (4 at 2.65 and 1 at 2.66 Å) and 4 Ba at 3.50 Å", "Zn": "4 Ge at 2.67 Å, 4 Au at 3.23 Å and 4 Ba at 3.52 Å", "Ge1 and Ge2": "4 Au at 2.65 Å, 4 Ge at 3.23 Å and 4 Ba at 3.54 Å", "Ge3": "3 Au (1 at 2.66 and 2 at 2.67 Å), 2 Zn at 2.67 Å and 4 Ba at 3.48 Å [1 more Ba at 4.07 Å]"}, "lowest_mixture_of_other_formulas": [{"formula": "Ba4Au3Ge20", "space_group": "Pm-3n", "share_of_atoms": 0.361, "formation_energy_eV_per_atom": -0.365, "structure_is_from": "the Materials Project"}, {"formula": "BaAu3Zn2", "space_group": "Cmcm", "share_of_atoms": 0.3, "formation_energy_eV_per_atom": -0.575, "structure_is_from": "OQMD"}, {"formula": "Ba2AuGe3", "space_group": "Fmmm", "share_of_atoms": 0.215, "formation_energy_eV_per_atom": -0.731, "structure_is_from": "OQMD"}, {"formula": "BaAu3Ge", "space_group": "P4/nmm", "share_of_atoms": 0.123, "formation_energy_eV_per_atom": -0.582, "structure_is_by_analogy": true}], "energy_above_that_mixture_meV_per_atom": 20}, "notes_on_the_results": {"notes": ["No lower state came from starting with parallel spins."]}, "run_times": {"relaxation_and_ground_state": ["The learned potential PET-MAD, first guess at the structure, which DFT may not use (10 atoms): 12 s on 4 vCPUs (AMD EPYC).", "Our DFT code, r²SCAN single point, 5 runs (10 atoms): from 15 s (144 k-points, light settings) to 37 s (384 k-points) on 4 vCPUs (AMD EPYC), summing to 2.0 min.", "Our DFT code, r²SCAN relaxation (10 atoms, 192 k-points, 5 steps): 17 s on 16 vCPUs (AMD EPYC).", "Our DFT code, r²SCAN single point with band energies (10 atoms, 196 k-points, bands at 121 k-points): 18 s on 16 vCPUs (AMD EPYC).", "Our DFT code, r²SCAN single point with density of states (10 atoms, 147 k-points, 1,176-point k-mesh for the density of states): 21 s on 16 vCPUs (AMD EPYC).", "Our DFT code, r²SCAN+SOC single point with density of states (10 atoms, 147 k-points, 1,176-point k-mesh for the density of states): 45 s on 16 vCPUs (AMD EPYC).", "Together these used 36 vCPU-minutes."]}}